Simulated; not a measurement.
{"formula": "Ti5Ir3", "space_group": "P6_3/mcm", "property": "Mössbauer parameters", "of": {"nucleus": "193Ir"}, "method": {"name": "r²SCAN", "program": "dft", "known_error": "These runs use the DFT code's usual PAW data, as the ground state did."}, "notes": ["The hyperfine field rests on the calculated magnetic order, leaves out its orbital and dipolar parts, which can be as large, and isn't given as a value. It has hardly been tested at this nucleus, and may be several times off.", "Spin–orbit coupling is left out, which can move the gradients at and beside Ir. In our tests it moved some heavy elements' by next to nothing, and Bi's in Bi₂Se₃ by over half.", "The gradients are those of the magnetic state, whose order, uneven filling of the orbitals or slight distortion can give a site a gradient or an asymmetry that the structure's symmetry forbids."], "caution": "The crystal's structure or ground state is in some doubt; see the notes after the results.", "values": {"sites": {"Ir": {"isomer_shift_mm_per_s": 2.29, "quadrupole_splitting_mm_per_s": 1.28, "Vzz_1e21_V_per_m2": 8.26, "asymmetry": 0.19, "Vzz_axis": "at right angles to c", "contact_hyperfine_field_T": null}}}, "structure": {"cell": {"a": 7.581, "c": 5.087}, "sites": [["Ti", "4d", "1/3", "2/3", 0], ["Ti", "6g", 0.2374, 0, 0.25], ["Ir", "6g", 0.6011, 0, 0.25]], "relaxed_in": "r²SCAN", "starting_structure": "a guess, made by putting other elements into another crystal's structure, and relaxing or resizing it with learned potentials"}, "ground_state": {"method": "r²SCAN", "program": "dft", "energy_above_hull_meV_per_atom": 56, "magnetic_order": "ferromagnetic", "kind_of_order_is_decided_in_this_method": false}, "notes_on_the_results": {"notes": ["The parameters are for atoms at rest. Velocities are for the γ ray of 73 keV. The splitting has the sign of eQVzz, for the ground level's tabulated quadrupole moment Q of +751 mb (Stone, IAEA, INDC(NDS)-0833, 2021).", "At Ir the calculation gives a contact hyperfine field of −9.0 T, counted as positive along the crystal's net spin moment.", "By Löwdin's projections in the DFT code, Ir's d orbitals hold 8.02 electrons, and dxy + dx²−y² − (dxz + dyz)/2 − dz² is −0.03, with z along the axis of Vzz. These counts move charge from anions to cations, so they compare only between sites with like neighbours, and to about 0.03 electron. A positive imbalance makes Vzz more positive, but uneven p orbitals, which aren't counted, often outweigh it.", "The isomer shift is against Ir metal, from the density at the nucleus by a straight line that is fitted to the measured shifts of 7 sites. So few sites make the known error itself unsure, and five of them are complex ions, which we calculated in salts of our own choice.", "The remaining notes are on the crystal's structure and ground state.", "Another structure of this formula, one from Alexandria in space group P4/mmm, lies 39 meV per atom below the crystal.", "The magnetic order is undecided, since the lowest states are too close to rank with confidence. DFT often gives a metal weak moments that the real one lacks, so this one's may not be real."]}, "run_times": {"this_property": ["r²SCAN single point with electric field gradients (16 atoms, 1,053 k-points, spin-polarised): 2.7 min on 16 vCPUs (Intel Xeon).", "r²SCAN single point with electric field gradients on a coarser k-mesh as a check (16 atoms, 490 k-points, spin-polarised): 3.1 min on 4 vCPUs (Intel Xeon).", "r²SCAN single point (16 atoms, 490 k-points, spin-polarised): 76 s on 16 vCPUs (Intel Xeon).", "Together these used 76 vCPU-minutes."]}}